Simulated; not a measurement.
{"formula": "LaMn3Ga4O12", "space_group": "Im-3", "property": "orbital make-up of the electronic states", "method": {"name": "r²SCAN+U (U = 1.7 eV on Mn), with Löwdin's projections of the states", "program": "our DFT code", "known_error": "In our tests on eleven compounds of Cr to Ni, VASP's U, which acts on other orbitals than our DFT code's, gave the d states 1 to 9 points more of the valence edge, in one made the lowest empty state another band's, and moved the d states' centre up by up to 0.4 eV and the anion's p down by up to 0.6 in the five where those were compared, while another choice of orbitals often changes a share by 10 to 60% of itself."}, "notes": ["Our DFT code projects the states on free atoms' orbitals, made orthogonal by Löwdin's method, and our own script averages over energy, so counts and shares are approximate.", "A shell's centre is the mean energy of the middle 80% of its filled states, over all its element's atoms, and its marks are the means around their 10% and 90% points. Its count includes its share of the bonds, so a formally empty shell has one too.", "What a shell has below the lowest energy that is counted, as in the 2s bands of N, O and F, is left out, so its count can be short.", "Energies are from the valence-band top, and states are counted down to −12 eV, or −17 for Ga 4s. A shell may have gaps between its marks, so its centre is a mean and needn't be a level. Weight in a distant band can pull a mark far out, and the centre too.", "The U lowers the filled states of the shell that it acts on and raises the empty ones, so these figures depend on its size.", "The shares of the highest filled and the lowest empty state are means over any states that are degenerate with them. Those within 0.3 eV can differ, since a flatter band nearby can outweigh that state.", "The rest of the states lies in shells that aren't named, such as most elements' outer s, or in no orbital, as between the atoms. Most metals' empty p shells aren't projected on, so their neighbours' counts and shares take in part of that weight.", "The d shell of La is wide enough to take in part of the neighbours' states, so its weight in the filled states can be too high.", "The f shell of La is empty in the free atom, so its count is mixed in from other states, and its weight in the filled states depends much on the projection.", "The remaining notes are on the crystal's structure and ground state.", "In our tests on oxides, the gap in r²SCAN with a U missed measured ones by 0.5 eV on average, and was about as often too wide as too narrow.", "r²SCAN+U can choose the wrong magnetic order, or give one to a crystal that really has none."], "caution": "The crystal's structure or ground state is in some doubt; see the notes after the results.", "structure": {"cell": {"a": 7.416}, "sites": [["La", "2a", 0, 0, 0], ["Mn", "6b", 0, 0.5, 0.5], ["Ga", "8c", 0.25, 0.25, 0.25], ["O", "24g", 0, 0.1767, 0.3096]], "relaxed_in": "r²SCAN+U (U = 1.7 eV on Mn)", "starting_structure": "a calculated one from the Alexandria database"}, "values": {"filled_shells": {"La 5d": {"electrons_per_atom": 1.1, "centre_eV": -2.65, "lower_mark_eV": -5.6, "upper_mark_eV": -0.6}, "La 4f": {"electrons_per_atom": 0.2, "centre_eV": -1.6, "lower_mark_eV": -4.9, "upper_mark_eV": -0.3}, "Mn 3d": {"electrons_per_atom": 4.9, "centre_eV": -2.93, "lower_mark_eV": -4.8, "upper_mark_eV": -0.7}, "Ga 4s": {"electrons_per_atom": 0.5, "centre_eV": -5.88, "lower_mark_eV": -7.0, "upper_mark_eV": -3.0}, "Ga 4p": {"electrons_per_atom": 0.7, "centre_eV": -3.73, "lower_mark_eV": -5.5, "upper_mark_eV": -1.6}, "O 2p": {"electrons_per_atom": 5.0, "centre_eV": -2.26, "lower_mark_eV": -5.2, "upper_mark_eV": -0.4}}, "shares_within_0.3_eV_of_the_valence_band_top_percent": {"O 2p": 85, "Mn 3d": 11, "La 5d": 1, "the rest": 3}, "shares_within_0.3_eV_of_the_conduction_band_bottom_percent": {"Mn 3d": 50, "O 2p": 40, "Ga 4p": 2, "La 5d": 1, "Ga 4s": 1, "the rest": 7}, "shares_of_the_highest_filled_state_percent": {"O 2p": 78, "Mn 3d": 17, "La 4f": 1, "the rest": 3}, "shares_of_the_lowest_empty_state_percent": {"Mn 3d": 50, "O 2p": 36, "Ga 4p": 3, "Ga 4s": 2, "La 4f": 1, "the rest": 8}}, "ground_state": {"method": "r²SCAN+U", "program": "our DFT code", "energy_above_hull_meV_per_atom": 16, "magnetic_order": "antiferromagnetic"}, "notes_on_the_results": {"notes": ["The remaining notes are on the crystal's structure and ground state.", "The electrons with a U may settle in several states, and this is the lowest that a search found in this cell."]}, "run_times": {"this_property": ["Our DFT code, r²SCAN+U single point with density of states (40 atoms, 4×4×4 k-mesh, 8×8×8 k-mesh for the density of states, spin-polarised): 51 s on 16 vCPUs (AMD EPYC)."]}}